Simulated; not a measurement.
{"fragment": "IrI2", "formula": "IrI2", "face": "IrSi(011)", "about": "Part of a network of reactions for the thermal atomic layer deposition of IrSi on itself. The slab was cut from the crystal at rev-vdW-DF2's lattice (a = 5.556, b = 3.295, c = 6.265 Å), and is 7.4 Å thick, with its lowest 50% of atoms held and Si outermost. In rev-vdW-DF2 it had the lowest surface energy, by only 1 to 3%, of 38 endings of 9 low-index faces that aren't polar, each in its smallest cell, at chemical potentials midway between those of the film's equilibria with its two neighbouring solids. In rev-vdW-DF2's tests of this slab with Cl, CO and an adatom, a finer k-mesh than the energies' moved an energy of adsorption by up to 0.03 eV (1.6%), and more held layers by 0.07 eV (4.1%), where the percentages are of those energies' mean size.", "method": "Plane-wave PAW DFT. rev-vdW-DF2 made the structures and vibrations, from starts that learned potentials proposed, and r²SCAN+rVV10, optB88-vdW and RPBE are single points on those structures. optB88-vdW is close kin to rev-vdW-DF2, so their agreement shows little, and RPBE has no dispersion, so it binds large fragments too weakly. A star marks what is adsorbed. Each fragment is alone in its cell on a clean face, where a film that grows is crowded and rough. Energies are electronic, with no zero-point energy unless they say so. The slab is Ir48Si48, with its lowest 48 atoms held, in a cell of 1.57 nm² by 25 Å, with a dipole correction. Its k-mesh is 2×2 shifted for structures and 2×2 shifted for energies, which are extrapolated from a Gaussian smearing of 0.2 eV. Each energy had a search for lower electronic states. rev-vdW-DF2's also tested for a magnet, and the other methods have spin only where it found one. Free molecules and solids were relaxed in rev-vdW-DF2 too, in cells and meshes of their own, and each method has one cutoff for them and the slab. Atoms count as bonded within 1.22 times the sum of their covalent radii plus 0.1 Å, and hollows of different stacking aren't told apart. Wavenumbers are with the slab held still, so by the reduced mass the stretch of a bond to one of its atoms is too low, by up to about half where that atom is much the lighter.", "search": "The learned potential PET-MAD relaxed 112 starts, which were made by docking it at random sites. It then tried 64 changes to the lowest. Another learned potential relaxed 144 more starts. DFT relaxed 5 of the proposed structures.", "known_errors": ["Against 9 binding energies of H, O and small molecules on Ru, Rh and Ir, derived from measurements, the mean absolute error was 0.33 eV (29% of the mean size) in rev-vdW-DF2, 0.49 (43%) in r²SCAN+rVV10, 0.33 (29%) in optB88-vdW and 0.29 (25%) in RPBE. In rev-vdW-DF2, all of them were too strong. RPBE's error is mostly that of NH₃ and two alkanes, which it binds too weakly or not at all. In rev-vdW-DF2, 7 differences between them of over 0.2 eV (0.61 on average) were 25% off, and 100% had the right sign. So rev-vdW-DF2 missed our pass mark (0.2 eV and 25%, with differences under 50% off and 85% right in sign). Trends between faces are barely tested. No measured case had a halogen, a precursor or a large ligand, or was on Mo or a compound.", "In all 26 whole reactions that were checked against tabulated enthalpies (of metal halides, carbonyls and RuO₄), all four methods put the way from the gaseous precursor to the film too far uphill, by a mean 1.6 to 1.9 eV a molecule (47% to 57% of the mean size). Their spread doesn't show this error, and how it's shared among the steps is unknown.", "A random 75 early fragments were searched again, about three times as hard and from another seed. In rev-vdW-DF2 that found a state over 0.1 eV lower (3% of a mean formation energy) in 6 of them, by at most 0.8 eV. The larger ones among them had had about 50 to 65 starts on PET-MAD, where later ones have 112."], "first_starts_that_became_something_else_on_PET-MAD": {"IrI* + I*": 1}, "formation_energy_eV": {"reaction": "Ir(solid) + 2 HI(g) → IrI2* + H2(g)", "rev-vdW-DF2": -2.35, "r²SCAN+rVV10": -2.54, "optB88-vdW": -2.45, "RPBE": -1.43, "range": "1.11 eV, 51% of their mean size (0.19 eV without RPBE)", "signs": "agree"}, "in_rev-vdW-DF2": {"bonded": "Ir to 4 Ir and 2 Si; I to 1 Ir (×2)", "bonds_to_the_slab_Å": {"Ir1–Si(s)": [2.26, 2.45], "Ir1–Ir(s)": [2.66, 2.75, 2.84, 2.9], "I2–Ir(s)": [2.99], "I3–Ir(s)": [3.08]}, "own_bonds_Å": {"Ir1–I2": 2.68, "Ir1–I3": 2.65}, "bader_charge_e": -1.0, "bader_charges_e": {"Ir1": -0.69, "I2": -0.14, "I3": -0.17}, "work_function_eV": {"clean": 4.95, "with_it": 5.1}, "d_band_centre_of_the_bonded_atoms_when_clean_eV": -2.11, "largest_move_of_a_slab_atom_Å": 0.4, "wavenumbers_cm-1": "29 36 43 52 88 103 130 162 189", "poses_and_their_eV_above_it_on_the_structures_mesh": [["Ir to 4 Ir and 2 Si; I to 1 Ir (×2)", 0.0], ["Ir to 4 Ir and 2 Si; I to 1 Ir", 0.16], ["Ir to 4 Ir and 2 Si; I to 1 Si (×2)", 0.2], ["Ir to 2 Ir and 2 Si; I to 1 Ir", 0.22]], "structure_Å": "Ir1 0.00 0.00 0.83; I2 -1.16 -1.92 2.29; I3 -0.01 2.03 2.54; Si(s) -0.12 0.09 -1.61; Ir(s) 1.93 1.25 -0.83; Ir(s) -2.41 -0.19 -0.78; Ir(s) -0.44 -2.20 -0.60; Ir(s) -0.68 2.34 -0.45; Si(s) 1.89 -1.11 0.30"}, "run_times": ["a search for a fragment's poses with the learned potential PET-MAD (99 atoms): 423 s on 16 vCPUs (AMD EPYC).", "relaxations with a learned potential, and not DFT (99 atoms): 19 s on one shared H100.", "rev-vdW-DF2 relaxation of a slab, 6 runs (96 to 99 atoms): 55 to 516 s each on 16 vCPUs (AMD EPYC, Intel Xeon).", "rev-vdW-DF2 single point on a slab, with a search for lower electronic states, 3 runs (96 to 99 atoms): 29 to 357 s each on 16 vCPUs (AMD EPYC).", "r²SCAN+rVV10 single point on a slab, with a search for lower electronic states, 2 runs (96 to 99 atoms): 116 to 214 s each on 16 vCPUs (AMD EPYC).", "optB88-vdW single point on a slab, with a search for lower electronic states, 2 runs (96 to 99 atoms): 31 to 161 s each on 16 vCPUs (AMD EPYC, Intel Xeon).", "RPBE single point on a slab, with a search for lower electronic states, 2 runs (96 to 99 atoms): 21 to 42 s each on 16 vCPUs (AMD EPYC, Intel Xeon).", "rev-vdW-DF2 force constants of an adsorbate by finite differences in the DFT code (99 atoms): 648 s on 16 vCPUs (Intel Xeon)."]}